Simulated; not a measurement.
{"formula": "GeTe", "space_group": "Pnma", "property": "relaxed structure and formation energy", "method": {"name": "r²SCAN+rVV10", "program": "dft", "known_error": "On layered crystals in our tests, it missed measured formation enthalpies by 0.08 eV per atom and volumes by 1.9% on average. Its competing phases and elements may have used one too. Put on one zero, their energies agreed within 0.13 meV per atom in nine of ten, but about one magnetic run in fifty ended in another state."}, "notes": ["DFT took every step of the relaxation. No distortion of lower symmetry was looked for, except any that an order of spins or orbitals brings, so the crystal may be unstable against one.", "The values with spin–orbit coupling rest on a further run, with no atom moved. All the others leave it out.", "The hull is built from a list of measured and predicted phases of these elements, in the same method. Most of those were relaxed by a learned potential and then loosely by DFT, which in a few left the potential's cell as it was.", "The formation energy is relative to diamond Ge and trigonal Te."], "caution": "Some of these results are doubtful; see the notes after them.", "values": {"formation_energy_eV_per_atom": -0.011, "energy_above_hull_meV_per_atom": 57, "cohesive_energy_eV_per_atom": 3.29, "band_gap_eV": 0.3, "gap_is_direct": false, "least_direct_gap_eV": 0.58, "density_g_per_cm3": 5.87, "volume_Å3_per_atom": 28.34, "magnetic_order": "none", "formation_energy_with_spin_orbit_eV_per_atom": -0.005, "band_gap_with_spin_orbit_eV": 0.26, "least_direct_gap_with_spin_orbit_eV": 0.53, "dimensions_of_bonding": 2, "is_polar": false, "nearest_neighbours_Å": {"Ge–Te": 2.74}, "neighbours": {"Ge": "5 Te (1 at 2.74, 2 at 2.78 and 2 at 3.48 Å) [GeTe₃ trigonal pyramid; 1 more Te at 3.74 Å]", "Te": "5 Ge (1 at 2.74, 2 at 2.78 and 2 at 3.48 Å)"}, "shortest_distances_of_other_pairs_Å": {"Ge–Ge": 3.8}, "lowest_mixture_of_other_formulas": [{"formula": "Ge2Te3", "space_group": "P-31m", "share_of_atoms": 0.833, "formation_energy_eV_per_atom": -0.035, "structure_is_from": "Alexandria"}, {"formula": "Ge", "share_of_atoms": 0.167}], "energy_above_that_mixture_meV_per_atom": 18, "lower_form_from_a_second_start": {"space_group": "Pnma", "cell": {"a": 11.984, "b": 4.183, "c": 4.262}, "sites": [["Ge", "4c", 0.1356, 0.25, 0.206], ["Te", "4c", 0.3737, 0.25, 1.2537]]}}, "measured": ["Measured on GeTe (R3m): cohesive energy 589 kJ/mol, or 3.05 eV per atom (heats of formation).", "Measured on GeTe (R3m): cohesive energy 589 kJ/mol (heats of formation).", "Measured on GeTe (R3m): density 6.2 g/cm³.", "Measured on GeTe (R3m): density 6.14 g/cm³.", "Measured on GeTe (R3m): formation enthalpy -7.8 kcal/mol (298 K).", "Measured on GeTe (R3m): formation enthalpy -33.4 kJ/mol (298 K).", "Measured on GeTe (R3m): formation enthalpy -49.5 kJ/mol (powder, 298 K).", "Measured on GeTe (amorphous): optical gap 0.52 eV (298 K, photon energy where absorption coefficient is 100 cm-1).", "Measured on GeTe (R3m): optical gap 0.8 eV (crystalline, approximate absorption edge, probably Burstein-shifted above the true gap).", "Measured on GeTe (R3m): optical gap 0.5 eV.", "Measured on GeTe (Fm-3m): volume 26.81 Å³/atom (diffraction).", "Measured on GeTe (Fm-3m): volume 27.16 Å³/atom (diffraction)."], "structure": {"cell": {"a": 11.815, "b": 4.14, "c": 4.635}, "sites": [["Ge", "4c", 0.1299, 0.25, 0.0945], ["Te", "4c", 0.358, 0.25, 0.9925]], "relaxed_in": "r²SCAN+rVV10", "before_relaxation": {"source": "a calculated one from the Materials Project", "space_group": "Pnma", "cell": {"a": 12.057, "b": 4.108, "c": 4.819}, "sites": [["Ge", "4c", 0.1323, 0.25, 0.1128], ["Te", "4c", 0.3554, 0.25, 0.9978]]}}, "notes_on_the_results": {"notes": ["With a gap as narrow as this crystal's, r²SCAN+rVV10 can put the wrong valley lowest, as it does in Ge.", "Through its 5 Te, Ge shares edges with 8 Ge, and corners with 4 Ge (Ge–Te–Ge 167°).", "The strongest bonds, judged by their lengths, form layers, and the shortest contact between those is Ge–Te at 3.74 Å.", "Started from a learned potential's guess instead, DFT relaxes the crystal into another form, with space group Pnma and 26.71 Å³ per atom, which is 15 meV per atom lower.", "Neighbours in that form: Ge has 6 Te (2 at 2.85, 1 at 2.86 and 3 at 3.14 Å) [GeTe₆ octahedron, uneven bonds, angles 84 to 95°]. Te has 6 Ge (2 at 2.85, 1 at 2.86 and 3 at 3.14 Å).", "The other values and the later notes are of the crystal, and not of that form.", "The crystal lies 57 meV per atom above another structure of this formula, one from Alexandria in space group R-3m. That structure has a formation energy of −0.069 eV per atom and 28.5 Å³ per atom, and is listed with 4 atoms in its primitive cell. On its own mesh of k-points, that structure's gap is zero in r²SCAN+rVV10.", "Another structure of this formula, one from the Materials Project in space group R3m, lies 32 meV per atom below the crystal.", "No moments survive from a start with parallel spins.", "The band gap is indirect, from a point near k = (0, 0, 0.38) to a point near k = (0, 0, 0.12). The least direct gap lies at a point near k = (0, 0, 0.05). Here k is in the reciprocal axes of the conventional cell.", "In r²SCAN+rVV10, a gap as narrow as this crystal's is often half the real one, or less."]}, "run_times": {"relaxation_and_ground_state": ["r²SCAN+rVV10 single point, 5 runs (8 atoms): from 5 s (60 k-points, spin-polarised, light settings) to 8 s (50 k-points, spin-polarised) on 4 vCPUs, summing to 32 s.", "r²SCAN+rVV10 relaxation (8 atoms, 100 k-points, 8 steps): 7 s on 16 vCPUs (AMD EPYC).", "r²SCAN+rVV10 relaxation, 5 runs (8 atoms): from 19 s (40 k-points, 7 steps) to 48 s (80 k-points, 10 steps) on 4 vCPUs, summing to 2.6 min.", "r²SCAN+rVV10 single point with band energies, 3 runs (8 atoms, 100 k-points): from 6 s (bands at 28 k-points) to 19 s (bands at 19 k-points) on 4 vCPUs, summing to 36 s.", "r²SCAN+rVV10+SOC single point with band energies (8 atoms, 60 k-points, bands at 15 k-points): 24 s on 4 vCPUs (Intel Xeon 6975P-C).", "Together these used 18 vCPU-minutes."]}}